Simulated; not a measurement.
{"formula": "LaRh2Al2", "space_group": "I4/mmm", "property": "Bader charges", "method": {"name": "r²SCAN, with Bader's analysis of the density", "program": "our DFT code", "known_error": "In our tests on over 100 crystals, our DFT code's and VASP's mean charges of an element differed by 0.01 e in the median, and by about 0.3 e at most, in perchlorates, where our DFT code's match a calculation with all the electrons."}, "notes": ["A Bader charge is not an oxidation state: in a salt it's usually smaller, and in an alloy it also counts how the atoms share the space.", "Our own script averages the atoms' charges, and gives any maximum of the density on a bond between two like atoms of a non-metal or metalloid to those atoms.", "Electrons between the atoms, as in an electride, count as an atom's unless the density has a maximum there."], "caution": "The crystal's structure or ground state is in some doubt; see the notes after the results.", "structure": {"cell": {"a": 4.05, "c": 11.46}, "sites": [["La", "2a", 0, 0, 0], ["Rh", "4e", 0, 0, 0.379], ["Al", "4d", 0, 0.5, 0.25]], "relaxed_in": "r²SCAN", "starting_structure": "a calculated one from the Alexandria database"}, "values": {"mean_charges_e": {"La": 1.53, "Rh": -2.51, "Al": 1.74}, "mean_basin_volumes_Å3": {"La": 21.2, "Rh": 28.7, "Al": 7.7}}, "ground_state": {"method": "r²SCAN", "program": "our DFT code", "energy_above_hull_meV_per_atom": 85, "magnetic_order": "none"}, "notes_on_the_results": {"notes": ["The remaining notes are on the crystal's structure and ground state.", "Another structure of this formula, one from OQMD in space group P4/nmm, lies 42 meV per atom below the crystal."]}, "run_times": {"this_property": ["Our DFT code, r²SCAN single point with Bader charges (5 atoms, 864 k-points): 18 s on 4 vCPUs (Intel Xeon)."]}}